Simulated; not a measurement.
{"formula": "YbAgGe", "space_group": "P-62m", "property": "the elastic constants, and the bulk, shear and Young's moduli", "method": {"name": "small strains, starting from the crystal as relaxed in revPBE", "program": "our DFT code", "run_in": "revPBE", "as_run": ["Our DFT code strained the relaxed crystal, in revPBE."], "in_general": "The cell is strained slightly along each independent direction, its atoms are relaxed, and the elastic constants are read from the stresses, in the ground state's own method and magnetic order. The moduli are Hill's means for a dense polycrystal at 0 K. They say how a perfect crystal gives at first, and nothing of when it yields or breaks. Our DFT code, VASP or ABINIT gives the forces and stresses, and our own scripts fit the constants to them. Outside our DFT code they also relax the atoms, and they correct VASP's stress for its cutoff."}, "notes": ["Our DFT code strained the relaxed crystal, in revPBE."], "values": {"bulk_modulus_in_GPa": 60, "shear_modulus_in_GPa": 29, "Young's_modulus_in_GPa": 75}, "structure": {"cell": {"a": 7.249, "c": 4.311}, "sites": [["Yb", "3f", 0.4208, 0, 0], ["Ag", "3g", 0.7533, 0, 0.5], ["Ge", "1a", 0, 0, 0], ["Ge", "2d", "1/3", "2/3", 0.5]], "relaxed_in": "revPBE", "starting_structure": "a measured one from the Crystallography Open Database"}, "notes_on_the_results": {"notes": ["Elastic constants in GPa (atoms relaxed under strains of about 2%, x along a and y in the plane of a and b): C₁₁ = 90.5, C₁₂ = 37.5, C₁₃ = 50.7, C₃₃ = 84.2, C₄₄ = 43.9.", "A polycrystal, by Hill's mean: bulk modulus 60.3 GPa, shear modulus 29.1 GPa, Young's modulus 75.3 GPa, Poisson's ratio 0.29."]}, "run_times": {"this_calculation": ["Our DFT code, revPBE relaxation in a fixed cell for the elastic constants, 4 runs (9 atoms, 1,600 k-points): from 91 s (3 steps) to 12 min (4 steps) on 16 vCPUs (Intel Xeon), summing to 21 min."]}}